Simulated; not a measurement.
{"formula": "YAgSeS", "space_group": "P2_1", "property": "Seebeck coefficient against doping and temperature", "of": {"carriers": "electrons"}, "method": {"name": "Boltzmann equation at a constant relaxation time, on HSE06's bands with spin–orbit coupling, as our own script fitted them to its levels and r²SCAN's", "program": "The DFT code and BoltzTraP2 26.3.1", "known_error": "In our only tests with gaps over 1 eV in r²SCAN, on three oxides and TiCoSb, whose gaps reach 2.2 eV, it fell short of all 14 measured coefficients, typically by a third."}, "notes": ["Each mass is that of one parabolic band with as many electrons and the same conductivity or Seebeck coefficient.", "The values without an axis are for grains of all orientations side by side. In so low a symmetry the axes are the conductivity's principal ones, which are found anew at each doping and temperature.", "While one sign of carrier conducts, the coefficient depends on how the relaxation time changes with energy, and not on its length. The second set of values has scattering in proportion to the density of states, which in doped crystals missed measurements by more, nearly always falling short, and sometimes had the wrong sign.", "Doping only moves the Fermi level in the static crystal's bands, which is crude at 10²¹ per cm³. Phonon drag and polarons are left out, and whether the crystal can be so doped or so heated isn't calculated.", "The remaining notes are on the crystal's structure and ground state.", "r²SCAN puts Cu's and Ag's filled d levels too high, so such a compound's gap is typically 0.6 to 1.1 eV too narrow, and can close."], "structure": {"cell": {"a": 4.185, "b": 6.666, "c": 6.667, "beta": 91.06}, "sites": [["Ag", "2a", 0.0009, 0, 0.2519], ["Y", "2a", 0.2267, 0.4922, 0.2648], ["Se", "2a", 0.2782, 0.1967, 0.9499], ["S", "2a", 0.261, 0.7945, 0.5489]], "relaxed_in": "r²SCAN", "starting_structure": "a calculated one from the Open Quantum Materials Database"}, "values": {"net_doping_per_cm3": [1e+18, 1e+19, 1e+20, 1e+21], "seebeck_coefficient_microvolt_per_K": {"300 K": [-390, -202, -71, -50], "600 K": [-500, -306, -153, -95], "900 K": [-595, -400, -231, -132]}, "seebeck_coefficient_with_scattering_by_density_of_states_microvolt_per_K": {"300 K": [-338, -153, -24, 0], "600 K": [-425, -231, -64, -8], "900 K": [-484, -288, -110, -20]}, "seebeck_coefficient_by_axis_microvolt_per_K": {"best conducting": {"300 K": [-397, -210, -83, -45], "600 K": [-519, -326, -171, -90], "900 K": [-616, -420, -246, -129]}, "second": {"300 K": [-384, -195, -61, -55], "600 K": [-486, -292, -136, -104], "900 K": [-576, -381, -214, -138]}, "third": {"300 K": [-387, -198, -60, -58], "600 K": [-484, -291, -135, -99], "900 K": [-576, -382, -216, -134]}}, "conductivity_over_relaxation_time_1e18_per_ohm_m_s": {"300 K": [0.06, 0.59, 5.1, 41], "600 K": [0.054, 0.53, 4.8, 40], "900 K": [0.049, 0.48, 4.6, 39]}, "conductivity_over_relaxation_time_by_axis_1e18_per_ohm_m_s": {"best conducting": {"300 K": [0.069, 0.69, 6.9, 70], "600 K": [0.069, 0.69, 7.0, 67], "900 K": [0.069, 0.69, 6.9, 63]}, "second": {"300 K": [0.056, 0.54, 4.2, 27], "600 K": [0.047, 0.46, 3.8, 27], "900 K": [0.039, 0.38, 3.4, 27]}, "third": {"300 K": [0.055, 0.53, 4.1, 27], "600 K": [0.046, 0.45, 3.8, 27], "900 K": [0.038, 0.38, 3.4, 26]}}, "undoped_seebeck_coefficient_microvolt_per_K": {"900 K": -112}, "undoped_seebeck_coefficient_with_scattering_by_density_of_states_microvolt_per_K": {"900 K": -124}, "undoped_seebeck_coefficient_by_axis_microvolt_per_K": {"best conducting": {"900 K": -388}, "second": {"900 K": 188}, "third": {"900 K": -80}}, "undoped_conductivity_over_relaxation_time_1e18_per_ohm_m_s": {"900 K": 2.2e-05}, "undoped_conductivity_over_relaxation_time_by_axis_1e18_per_ohm_m_s": {"best conducting": {"900 K": 2.5e-05}, "second": {"900 K": 2.1e-05}, "third": {"900 K": 1.8e-05}}, "undoped_carriers_of_each_sign_per_cm3": {"900 K": 240000000000000.0}, "fermi_level_above_the_conduction_band_bottom_eV": {"300 K": [-0.05, 0.02, 0.15, 0.42], "600 K": [-0.16, -0.04, 0.13, 0.4], "900 K": [-0.31, -0.13, 0.08, 0.37]}, "conductivity_mass_in_electron_masses": {"300 K": [0.47, 0.48, 0.56, 0.68], "600 K": [0.52, 0.53, 0.58, 0.7], "900 K": [0.58, 0.58, 0.62, 0.73]}, "seebeck_mass_in_electron_masses": {"300 K": [0.45, 0.45, 0.53, 1.7], "600 K": [0.53, 0.54, 0.67, 1.7], "900 K": [0.73, 0.75, 0.9, 1.7]}, "highest_power_factor_over_relaxation_time_1e10_W_per_m_K2_s": {"300 K": 10, "600 K": 37, "900 K": 68}, "doping_at_that_power_factor_per_cm3": {"300 K": 1e+21, "600 K": 1e+21, "900 K": 1e+21}, "seebeck_coefficient_at_that_power_factor_microvolt_per_K": {"300 K": -50, "600 K": -95, "900 K": -132}, "with_a_coefficient_of_at_least_100_microvolt_per_K": {"highest_power_factor_over_relaxation_time_1e10_W_per_m_K2_s": {"300 K": 2.7, "600 K": 33}, "doping_at_that_power_factor_per_cm3": {"300 K": 3e+19, "600 K": 8e+20}, "seebeck_coefficient_at_that_power_factor_microvolt_per_K": {"300 K": -132, "600 K": -100}}, "gap_of_these_bands_eV": 1.92}, "ground_state": {"method": "r²SCAN", "program": "dft", "energy_above_hull_meV_per_atom": 20, "magnetic_order": "none"}, "notes_on_the_results": {"notes": ["The bands are r²SCAN's, corrected by a fit to HSE06's own levels at 42 k-points. Near the edges the fit misses a point that is left out of it by about 3 meV, on average.", "The bands have a gap of 1.92 eV, against a gap of 1.42 eV in r²SCAN with spin–orbit coupling.", "Within 0.3 eV of their bottom, the conduction bands have minima at Γ (one valley) and at Γ (one valley, 0.24 eV higher).", "The sums count the calculated bands' states within 1.2 eV of the band edges, with BoltzTraP2's limit on the Fermi function's argument (fd._FD_XMAX) set to 60. For the second set, our script finds the mean squared velocity at each energy in bins of 0.005 meV, on up to eight randomly shifted k-meshes.", "BoltzTraP2 interpolated the bands from 236 k-points that symmetry leaves distinct, and misses further points near the edges by about 1 meV. As a check, the sums were repeated with those further points in the interpolation, with other random shifts. That changes the given tables of Seebeck coefficients and conductivities by 3% or less, with a coefficient's size taken as at least 86 μV/K and at most 500.", "The undoped values hang on the gap, and the coefficient above all on the assumption that electrons and holes have the same relaxation time. At 900 K they hold only for a perfect crystal, since a real one's defects can outnumber so few carriers. At 300 and 600 K so few carriers cross the gap that they aren't given.", "The highest power factor is sought among the dopings of 10¹⁷ to 10²¹ per cm³ that give the coefficient the carriers' own sign, and leave the Fermi level within 0.5 eV of the gap. At 300, 600 and 900 K it is still rising at one of those limits. At 300 and 600 K its coefficient is under 100 μV/K in size, so the carriers' own conduction of heat would leave a poor thermoelectric."]}, "run_times": {"this_property": ["r²SCAN+SOC single point with band energies, 6 runs (8 atoms, 54 k-points): from 6 s (bands at 11 k-points) to 33 s (bands at 69 k-points) on 16 vCPUs, summing to 2.1 min.", "Gaussian-process model of a hybrid's correction to the bands, 3 runs: 2 s each on 4 vCPUs (AMD EPYC), summing to 6 s.", "HSE06+SOC single point with band energies, 2 runs (8 atoms, 24 k-points, light settings): 60 s (bands at 13 k-points) and 4.5 min (bands at 18 k-points) on 16 vCPUs.", "BoltzTraP2, band interpolation and Boltzmann transport, 2 runs (8 atoms, 14 bands): 31 s (260 irreducible k-points) and 33 s (236 irreducible k-points) on 4 vCPUs (Intel Xeon).", "BoltzTraP2, band interpolation and search for valleys (8 atoms, 14 bands, 236 irreducible k-points): 3 s on 4 vCPUs (AMD EPYC).", "Together these used 2.1 vCPU-hours."]}}